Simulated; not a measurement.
{"formula": "Ca5MgS6", "space_group": "C2/m", "property": "lattice thermal conductivity", "of": {"temperature_K": 300}, "method": {"name": "the phonons' Boltzmann equation with three-phonon, four-phonon and isotope scattering, and wave-like tunnelling between branches, on forces from r²SCAN", "program": "The DFT code, phono3py 4.13 and FourPhonon 1.3, with our own scripts for the force constants", "known_error": "In our test of r²SCAN near 300 K on 44 crystals that are bonded in three dimensions, it lay typically 13% above single crystals' measured values and 50% above polycrystals', and one in ten was off by a factor of 2."}, "notes": ["Ca and Mg are ordered here on sites with like surroundings, over which a real sample may mix them at random. The conductivity is the ordered model's. Scattering by disorder is left out, so the disordered alloy's may be several times lower, above all where it mixes unlike masses.", "The conductivity is a mean over directions, for the perfect lattice as it is at 0 K, whether or not that survives to this temperature.", "The force constants were fitted to the forces in 118 randomly displaced supercells, with Born charges found by perturbation theory with r²SCAN.", "The strongest bonds set the cubic forces' share, which says little of a loosely held atom.", "The carriers' medians are weighted by the heat that each mode carries, and that of the free path needn't be the product of the other two. These medians follow whichever modes still carry the heat, so more scattering can raise them.", "Branches are counted from the lowest at each wavevector.", "The phonons' mesh has 810 wavevectors, and a listed mode's share of the heat is that of all its equivalent wavevectors together. The modes nearest Γ also stand for the longer waves that the mesh misses, so their shares, and those of the lowest frequencies, depend on the mesh. The four-phonon rates are sampled at random, so the lifetime and share of a mode that is scattered mostly that way can be far off.", "Tunnelling between branches is in the conductivity, and is left out of the shares of the heat and of the medians.", "This cell is nearly made up of copies of a smaller one, whose branches it folds together, so tunnelling's share isn't settled. In our test, on structures that a learned potential relaxed and with its forces, practically pure MgO, Si and AlN in cells of 16 to 64 atoms got 11 to 25% less conductivity than in their own cells, and up to 22% of it counted as tunnelling, against under 1%.", "An element's sites are numbered in the order in which the structure lists them.", "Wavevectors q are in the reciprocal axes of the conventional cell.", "The remaining notes are on the crystal's structure and ground state.", "The gap in r²SCAN is typically 20 to 30% too narrow, by our tests."], "caution": "Some of these results are doubtful; see the notes after them.", "values": {"conductivity_W_per_m_K": 8.4, "conductivity_by_axis_W_per_m_K": {"a": 8.7, "b": 8.1, "c": 8.5}, "principal_conductivities_W_per_m_K": [8.1, 8.1, 8.9], "isotopically_pure_conductivity_W_per_m_K": 8.5, "conductivity_in_100_nm_grains_W_per_m_K": 5.5, "conductivity_by_axis_within_one_100_nm_grain_W_per_m_K": {"a": 5.7, "b": 5.2, "c": 5.6}, "frequency_below_which_heat_is_carried_in_100_nm_grains_cm-1": {"50%": 107, "90%": 231}, "percent_of_heat_by_the_lowest_three_branches_in_100_nm_grains": 60, "lattice_thermal_diffusivity_mm2_per_s": 4.9, "isochoric_heat_capacity_MJ_per_m3_K": 1.72, "heat_carriers": {"median_free_path_nm": 39, "median_speed_km_per_s": 3.4, "median_lifetime_ps": 10, "percent_of_heat_capacity_that_carries_half_the_heat": 1.6}, "frequency_below_which_heat_is_carried_cm-1": {"50%": 84, "90%": 209}, "percent_of_heat_by_frequency_cm-1": {"0 to 25": 10, "25 to 50": 18, "50 to 75": 16, "75 to 100": 18, "100 to 125": 13, "125 to 150": 9, "150 to 175": 3, "175 to 200": 2, "200 to 225": 5, "225 to 250": 2, "over 250": 5}, "percent_of_heat_by_branch": {"1": 41, "2": 14, "3": 18, "4": 3, "5": 2, "6": 2, "7 to 36": 20}, "modes_that_carry_the_most_heat": [{"branch": 1, "at": "q = (0, 1/5, 0)", "equivalent_wavevectors": 2, "frequency_cm-1": 21, "speed_km_per_s": 3.8, "lifetime_ps": 260, "percent_of_heat": 3.4}, {"branch": 1, "at": "q = (1/9, 0, −1/9)", "equivalent_wavevectors": 2, "frequency_cm-1": 25, "speed_km_per_s": 3.7, "lifetime_ps": 240, "percent_of_heat": 3.0}, {"branch": 2, "at": "q = (1/9, 0, −1/9)", "equivalent_wavevectors": 2, "frequency_cm-1": 25, "speed_km_per_s": 3.7, "lifetime_ps": 200, "percent_of_heat": 2.5}, {"branch": 1, "at": "q = (0, 1/5, 1/9)", "equivalent_wavevectors": 4, "frequency_cm-1": 30, "speed_km_per_s": 3.7, "lifetime_ps": 100, "percent_of_heat": 2.2}, {"branch": 1, "at": "q = (1/9, 1/5, 0)", "equivalent_wavevectors": 4, "frequency_cm-1": 30, "speed_km_per_s": 3.7, "lifetime_ps": 100, "percent_of_heat": 2.1}, {"branch": 3, "at": "q = (0, 0, 1/9)", "equivalent_wavevectors": 2, "frequency_cm-1": 38, "speed_km_per_s": 6.6, "lifetime_ps": 36, "percent_of_heat": 1.4}, {"branch": 1, "at": "q = (1/9, 0, 1/9)", "equivalent_wavevectors": 2, "frequency_cm-1": 36, "speed_km_per_s": 3.8, "lifetime_ps": 140, "percent_of_heat": 1.4}, {"branch": 3, "at": "q = (1/9, 0, 0)", "equivalent_wavevectors": 2, "frequency_cm-1": 38, "speed_km_per_s": 6.6, "lifetime_ps": 34, "percent_of_heat": 1.3}], "heat_capacity_weighted_anharmonic_linewidth_percent_of_frequency": 1.4, "cubic_forces_at_classical_thermal_displacements_percent_of_harmonic": 17, "four_phonon_percent_of_heat_carrying_phonons_scattering": 17, "tunnelling_percent_of_conductivity": null}, "structure": {"cell": {"a": 6.885, "b": 11.929, "c": 6.882, "beta": 109.48}, "sites": [["Ca", "2a", 0, 0, 0], ["Ca", "4g", 0, 0.3327, 0], ["Ca", "4h", 0, 0.1664, 0.5], ["Mg", "2d", 0, 0.5, 0.5], ["S", "4i", 0.2592, 0, 0.7421], ["S", "8j", 0.2426, 0.3387, 0.7439]], "relaxed_in": "r²SCAN", "starting_structure": "a calculated one from the Alexandria database"}, "ground_state": {"method": "r²SCAN", "program": "dft", "energy_above_hull_meV_per_atom": 24, "magnetic_order": "none"}, "notes_on_the_results": {"notes": ["The direction of the lowest principal value lies 30° from the normal to a and b.", "The conductivity would be 34% higher without four-phonon scattering, and unchanged in the relaxation-time approximation. The rise without four-phonon scattering is more than those collisions' share suggests, partly since it rests on modes with little other scattering, which are sampled coarsely.", "Our own correction for the longest sound waves, which phono3py's mesh samples poorly, gives 9% of the conductivity.", "The grains' walls are taken to scatter every phonon. The conductivity in grains includes 0.59 W/(m K) of tunnelling, which was calculated again with the walls' scattering added to the modes' widths. The values by axis within one grain include tunnelling.", "Tunnelling isn't calculated again for the mean values without four-phonon scattering and with one isotope of each element, but is held at 0.59 W/(m K).", "By the fitted force constants, the lowest optical mode at Γ is 147 cm⁻¹, with 46% of its kinetic energy on Ca (24% on Ca1 and 19% on Ca2), 43% on Mg and 11% on S; and the lowest mode of the waves that double the cell, at q = (0, 0, 1/2), is 97 cm⁻¹, moving the atoms mostly along a, with 58% of its kinetic energy on Ca (32% on Ca2 and 25% on Ca1) and 42% on S (23% on S2 and 19% on S1). A mode can be low because its atoms are heavy, so these shares needn't show which atom is held most loosely.", "A separate calculation of its harmonic spectrum, by frozen waves, found no imaginary mode at its own wavevectors."]}, "run_times": {"this_property": ["Drawing of randomly displaced supercells: 2 s on 4 vCPUs (Intel Xeon).", "r²SCAN single point, 110 runs: from 6 s (36 atoms, 12 k-points) to 19 s (60 atoms, 2×2×2 k-mesh) on 16 vCPUs (AMD EPYC), summing to 20 min.", "r²SCAN single point, 12 runs (36 atoms): from 17 s (2×2×2 k-mesh) to 24 s (9 k-points) on 4 vCPUs (AMD EPYC), summing to 4.2 min.", "r²SCAN DFPT permittivity and Born charges with their ground state (12 atoms, 36 k-points, further k-points of its own for the field's response): 19 s on 16 vCPUs (AMD EPYC).", "phono3py and FourPhonon, phonon Boltzmann transport with three-phonon scattering and randomly sampled four-phonon processes, after a fit of force constants to given forces (12 atoms, 810 three-phonon q-points): 7.5 min on 16 vCPUs (AMD EPYC).", "Together these used 7.6 vCPU-hours."]}}